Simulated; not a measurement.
{"formula": "Ca4HfN4", "space_group": "P-1", "property": "spin–orbit splittings at the band edges", "method": {"name": "r²SCAN with spin–orbit coupling", "program": "dft", "known_error": "In our tests on 11 semiconductors with no atom heavier than tellurium, r²SCAN's split-off energies were typically 5% under the measured ones (in Carrier and Wei, arXiv:cond-mat/0403409), while its gaps are usually too narrow, and its spin splittings have had only one test against measurement (Sakano et al., arXiv:1205.3005)."}, "notes": ["The bands, and so the gap, were made self-consistent with spin–orbit coupling, with no atom moved.", "The crystal has an inversion, which with time reversal keeps every level twofold, so no band's spins are split.", "Coordinates of k are in the reciprocal axes of the conventional cell.", "The remaining notes are on the crystal's structure and ground state.", "The gap in r²SCAN is typically 20 to 30% too narrow, by our tests."], "structure": {"cell": {"a": 6.095, "b": 6.099, "c": 9.253, "alpha": 84.8, "beta": 70.78, "gamma": 68.45}, "sites": [["Ca", "2i", 0.0407, 0.2462, 0.4032], ["Ca", "2i", 0.2639, 0.2444, 0.9924], ["Ca", "2i", 0.3099, 0.7311, 0.8075], ["Ca", "2i", 0.4505, 0.2635, 0.5738], ["Hf", "2i", 0.1062, 0.7192, 0.2367], ["N", "2i", 0.0741, 0.4878, 0.802], ["N", "2i", 0.1848, 0.0155, 0.6159], ["N", "2i", 0.3029, 0.5141, 0.3779], ["N", "2i", 0.3061, 0.8459, 0.0477]], "relaxed_in": "r²SCAN", "starting_structure": "a calculated one from the Materials Project"}, "values": {"r²SCAN_gap_without_the_coupling_eV": 1.63, "r²SCAN_gap_with_the_coupling_eV": 1.63, "valence_top_at": "near k = (0.49, 0.5, 0.48)", "conduction_bottom_at": "Γ", "valence_spin_splitting_meV": 0, "valence_spin_splitting_coefficient_α_eV_Å": 0, "conduction_spin_splitting_meV": 0, "conduction_spin_splitting_coefficient_α_eV_Å": 0}, "ground_state": {"method": "r²SCAN", "program": "dft", "energy_above_hull_meV_per_atom": 0, "magnetic_order": "none"}, "notes_on_the_results": {"notes": ["Without the coupling, neither edge is a threefold level that lies clear of the other bands, so no split-off energy is given."]}, "run_times": {"this_property": ["r²SCAN+SOC single point with band energies (18 atoms, 32 k-points, with a search for the band edges over many further k-points): 26 s on 16 vCPUs (AMD EPYC)."]}}